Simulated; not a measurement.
{"formula": "Mg2Pt4Ga3", "space_group": "Cmce", "property": "optical response and colour of a metal", "method": {"name": "r²SCAN", "program": "dft", "known_error": "In our tests on 21 metals, its reflectance near 633 nm missed the measured one by 4 percentage points in the median, but by 19 to 28 in copper, TiN and AuAl₂, and in an earlier test by 38 in VN."}, "notes": ["The spectrum is that of independent particles, without local fields or spin–orbit coupling. The free electrons' damping isn't calculated, but taken as 0.1 eV. The transitions between bands are smeared by 0.1 eV, and their lifetimes, which would smooth peaks and dips, are left out.", "A reflectance is a flat surface's at normal incidence, and the colour is that of its mirror reflection in daylight. They and ε are means over polarisations. The film is free-standing and has that mean ε, and the sunlight is AM1.5G. The sphere is far smaller than the wavelength, and a value for a range is a mean over photon energy.", "The lowest plasmon is taken as the first energy at which ε₁ rises through zero with an ε₂ under 2, or under 5 if that zero is sharp. The strongest peak of energy loss can lie far higher. Over 8 eV ε₁ often grazes zero, so the plasmon can be many eV wide, and another zero could have counted. Its energy hasn't been tested against measurement."], "values": {"unscreened_plasma_energy_of_free_electrons_eV": 4.21, "least_unscreened_plasma_energy_over_polarisations_eV": 3.62, "polarisation_of_plasmon_and_onset": "along c", "lowest_plasmon_eV": 15.14, "interband_onset_eV": null, "reflectance_percent": {"450 nm": 54, "550 nm": 60, "633 nm": 66, "650 nm": 67}, "permittivity_at_633_nm": {"ε1": -11, "ε2": 14}, "interband_ε2": {"0.5 eV": 114, "0.75 eV": 72, "1 eV": 55, "1.25 eV": 36, "1.5 eV": 25, "2 eV": 14, "3 eV": 10, "5 eV": 5.9}, "plasmonic_quality_−ε1/ε2_at_633_nm": 0.73, "colour_CIELAB": {"L*": 82, "a*": 2, "b*": 6, "C*": 7}, "sunlight_absorbed_by_an_opaque_piece_percent": 32, "daylight_through_a_10_nm_film_percent": 31, "width_of_hyperbolic_range_eV": 0.0, "absorption_of_a_small_sphere_in_water_um2_per_um3": {"400 to 700 nm": 20, "700 to 1350 nm": 3.9}, "mean_interband_ε2_from_800_to_2500_nm": 56}, "structure": {"cell": {"a": 5.567, "b": 14.95, "c": 7.148}, "sites": [["Mg", "8f", 0, 0.0943, 0.4046], ["Pt", "8e", 0.25, 0.4351, 0.25], ["Pt", "8f", 0, 0.1731, 0.0343], ["Ga", "4a", 0, 0, 0], ["Ga", "8e", 0.25, 0.2646, 0.25]], "relaxed_in": "r²SCAN", "starting_structure": "a calculated one from the Alexandria database"}, "ground_state": {"method": "r²SCAN", "program": "dft", "energy_above_hull_meV_per_atom": 21, "magnetic_order": "none"}, "notes_on_the_results": {"notes": ["The free electrons' plasma energy is 4.21 eV (3.6 along a, 4.0 along b and 4.9 along c). The plasmon is given for light polarised along c, where the crystal conducts best. That polarisation's ε₁ first rises through zero at 7.32 eV, but with an ε₂ of 4.3 that is too damped to count as a plasmon. With such a loss a zero counts only if its width is under a fifth of its energy, and this one's width is 6.33 eV. The lowest zero that is sharp, or has little loss, is the plasmon at 15.14 eV.", "For light polarised along c, the ε₂ of the transitions between bands is already over 1 at 0.3 eV, the lowest energy that is looked at, so no onset is given. A clear window, in which it stays under 1 just above the plasmon, is looked for only where the plasmon lies under 5 eV.", "At 633 nm, by axis, ε is −2.9 + 15i along a, −16 + 15i along b and −13 + 13i along c. Depending on the polarisation, it reflects 53% along a, 74% along b and 71% along c, a contrast of 21 points.", "The absorption of a small sphere of it in water has no strong, clear peak between 0.5 and 5 eV, but rises to 73 μm² per μm³ by 5 eV. The sphere's plasmon needs ε₁ near −3.5 and a small ε₂.", "From 7.24 eV to 7.81 eV, ε₁ is negative for one polarisation and positive for another, and that is the widest of several such stretches. But to count as hyperbolic it has to be larger in size than ε₂ in both, and no such range is 0.05 eV wide. Within that stretch it comes nearest at 7.64 eV, where ε is −0.60 + 5.1i along a, −0.05 + 4.4i along b and 0.25 + 4.7i along c."]}, "run_times": {"this_property": ["r²SCAN single point with independent-particle optics (18 atoms, 216 k-points, 108-point k-mesh for the optics, 262 bands, k·p interpolation between the k-points): 64 s on 16 vCPUs (AMD EPYC)."]}}